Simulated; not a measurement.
{"formula": "WSe2", "space_group": "P6_3/mmc", "property": "point defect", "of": {"defect": "Cl on Se's site"}, "method": {"name": "HSE06 supercell at one k-point, with the atoms relaxed from where r²SCAN+rVV10 left them after a search in PBEsol, and corrected for its size", "program": "VASP 6.6.1, with our DFT code for the band gap and the permittivities, and pydefect 0.10.1 for the correction", "known_error": "Twenty donors' levels were 0.13 eV from measured ones on average, but the eight deeper than 0.1 eV were 0.3 off and the worst 1.2; those tests had no relaxation in the hybrid. This method failed a later check on impurities of many sorts, though it would have passed without the cases in Ge. It missed 11 of 52 measured levels, and we allowed at most a fifth. With each missed one put at a band edge, it was off by 17% of the gap on average, and a guess of mid-gap by 24%. That leaves out 54 more, which it hadn't settled or hadn't been run for. Of the 33 in hosts other than Ge it missed 2, and was off by 9%, against that guess's 24%."}, "notes": ["Charges from +1 to −1 were calculated, in a supercell of 54 atoms whose images lie 9.9 Å apart. There, at one mean-value k-point, away from Γ, VASP relaxed nine defect structures with PBEsol, and then, with r²SCAN+rVV10, the best at each charge that the defect held. A relaxation stops, often at its first step in the second functional, once it is predicted to gain under 4 meV more in the first or 8 meV in the second, and that gain is counted. One that runs out of steps may have up to 50 meV left. The size correction (after Kumagai and Oba) uses a static permittivity of 6.4 to 14.6 by axis.", "Only the nearest neighbours are listed, so longer bonds may be left out.", "The remaining notes are on the crystal's structure and ground state.", "The gap in r²SCAN+rVV10 is typically 20 to 30% too narrow, by our tests."], "caution": "Some of these results are doubtful; see the notes after them.", "values": {"host_band_gap_eV": 1.52, "stable_charges": [1, 0], "transition_levels": [{"charges": "+1/0", "above_valence_band_eV": 1.23, "below_conduction_band_eV": 0.29}], "capture_of_a_carrier": {"charge_before": 0, "captures": "hole", "zero_phonon_line_eV": 1.23, "relaxation_energy_eV": 0.19, "mean_phonon_energy_meV": 20, "huang_rhys_factor": 9.2, "classical_barrier_to_nonradiative_capture_eV": 1.48, "emission_peak_if_radiative_eV": 1.05, "emission_width_at_300_K_eV": 0.24}}, "structure": {"cell": {"a": 3.3, "c": 13.149}, "sites": [["W", "2c", "1/3", "2/3", 0.25], ["Se", "4f", "1/3", "2/3", 0.6233]], "relaxed_in": "r²SCAN+rVV10", "starting_structure": "a measured one from the Crystallography Open Database"}, "ground_state": {"method": "r²SCAN+rVV10", "program": "our DFT code", "energy_above_hull_meV_per_atom": 0, "magnetic_order": "none"}, "notes_on_the_results": {"notes": ["VASP then relaxed the perfect cell and four of the defect's structures in HSE06, on the same lattice but without dispersion forces. The perfect cell's atoms moved by up to 0.02 Å, which gained 0.13 eV, and the defect's structures were given the same moves beforehand. The valence-band top is the perfect cell's highest level, moved by r²SCAN's step from its k-point to the true top. The gap of 1.52 eV is HSE06's by our DFT code on r²SCAN's structure, plus the 0.02 eV by which relaxing widened it at the cell's k-point. These values leave out spin–orbit coupling, which narrows the ground state's gap by 0.08 eV.", "With r²SCAN+rVV10, VASP also ran the states that are stable or nearly so in a larger supercell, of 114 atoms whose images lie 14.4 Å apart, but at a charge of 0, a carrier that was held in the first cell didn't stay localised there. So they all keep the first cell's energies, of which that state's is less sure than usual.", "As the Fermi level rises through the gap, the defect's charge goes from +1 to 0. (+1/0) lies 1.23 eV above the valence-band top and 0.29 eV below the conduction-band bottom. No negative state was found to be stable in the gap (though the crossing (0/−1) lies only 0.20 eV inside the conduction band).", "Counting from the valence-band top, the study from r²SCAN+rVV10's energies, in HSE06's gap of 1.50 eV on r²SCAN's structure, has (+1/0) at 1.21 eV.", "At a charge of +1, it has 3 W at 2.44 Å, where Se had 3 W at 2.52 Å. At a charge of 0, with one unpaired electron and 75% of the atoms' spin on two W, it has 3 W at 2.46 to 2.52 Å, where Se had 3 W at 2.52 Å.", "At a charge of −1 it can rearrange, but the best such structure that was found misses being stable by 0.20 eV where it comes nearest: it has 2 W at 2.49 Å and 1 Se at 3.03 Å, where Se had 3 W at 2.52 Å, and lies 0.5 Å off the site.", "The defect's own relaxation in HSE06 gained 0.00 eV at +1, 0.05 eV at 0 and 0.02 eV at −1.", "At a charge of 0 the defect can capture a hole from the valence-band top, which frees 1.23 eV. The atoms then move, by 2.5 amu^½ Å in mass-weighted distance, and give 0.19 eV to phonons, so the emission peaks at 1.05 eV. By the forces that set off that motion, the phonons' mean energy is 20 meV, and so the Huang–Rhys factor is 9.2. That makes the band 0.14 eV wide at half its height in the cold, and 0.24 eV at 300 K. The two states' parabolas cross 1.5 eV up, which is the classical barrier to capture without light. Any error in HSE06's gap passes into these energies. Stiff modes rule the phonons' mean energy, so the Huang–Rhys factor is a lower bound. In our one test, HSE06 put the emission of C in GaN 0.6 eV too low."]}, "run_times": {"this_property": ["Our DFT code, r²SCAN single point, 2 runs (6 atoms): 4 s (363 k-points) and 6 s (98 k-points) on 4 vCPUs.", "Our DFT code, r²SCAN single point with band energies, 3 runs (6 atoms): from 4 s (98 k-points, bands at 27 k-points) to 15 s (243 k-points, bands at 4 k-points) on 4 vCPUs, summing to 28 s.", "Our DFT code, HSE06 single point with band energies (6 atoms, 128 k-points, bands at 3 k-points): 21 s on 16 vCPUs (AMD EPYC).", "Our DFT code, r²SCAN DFPT Γ-point phonons, permittivity and Born charges with their ground state (6 atoms, 128 k-points, 128-point k-mesh for the density and further k-points of its own for the field's response): 44 s on 4 vCPUs (AMD EPYC 9R45).", "pydefect, finite-size charge corrections, 21 runs: 2 to 3 s each on 4 vCPUs (Intel Xeon), summing to 50 s.", "Its runs, timed or not, include those on the perfect crystal, and the semilocal search for the defect's structures."]}}